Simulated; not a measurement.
{"series": "On surfaces of AlF₃, SiCl₄ hands one Cl to a metal atom that has 1 already, and leaves with one of the surface's halogen atoms", "what_changes": "the face or the site", "about": "These values are gathered from the members' own records, and the series may have further members that aren't given here. A pair of members is compared in the methods that have both. The methods disagree on it if two put it in opposite orders, each by more than any stated margin, and it's otherwise too close to tell if one is within that margin. Signs are counted likewise. A percentage is null where the mean size is within the margin. Agreement between methods doesn't show that they're right.", "quantities": [{"quantity": "the saddle's energy from the gas, in eV", "methods_and_checks": ["A model of a step in thermal atomic layer etching. Materials and reagents are varied systematically, so this pair needn't be a known or workable etch. A star marks what is bound to the surface. Each gas is the one written molecule, though some would condense or form dimers, as those of Al and Ga do strongly. Plane-wave PAW DFT on slabs in the DFT code, with no zero-point terms. A learned potential proposed the structures, r²SCAN+rVV10 converged them, and any other method is a single point on those. This sort missed our check against the temperatures at which chlorosilanes begin to exchange Cl for F on fluoride powders, which tests only an order. Over 14 cases, the path's highest point over the free reagent in r²SCAN+rVV10 put 16 of 22 like pairs (73%) in the measured order, where the mark was 75% and chance gives 50%. No other reagent or sort of surface was tested. Si(CH₃)₄, which doesn't react, lay above SiCl₄ on 5 of the 5 fluorides that have both values, where the mark was 5 of 6. No single step's measured barrier was found. RPBE has no dispersion term, so can put a state that dispersion binds, as it does a large adsorbed molecule, far too high. The methods' agreement is therefore also counted without it. A search with twice the effort and another seed led DFT to a highest saddle or a product over 0.1 eV lower in 8 of 28 repeated cases (by up to 1.19 eV), and to another sort of outcome in 3. On bare oxides alone, it found a lower one in 4 of 7. "], "members": [{"member": "α-AlF₃(01-12) at its fivefold site", "note": "F* + SiCl₄ → Cl* + SiFCl₃. Si goes to a terminal F that isn't bonded to that Al atom. Once the gas had left, the ligand moved to another atom. Its starting surface may be metastable. Its own record lists a doubt.", "r²SCAN+rVV10": -0.21, "HSE06-D3(BJ)": 0.02, "rev-vdW-DF2": 0.1, "RPBE": 1.59, "ωB97M-V": -0.22}, {"member": "α-AlF₃(01-12) at its sixfold site", "note": "F* + SiCl₄ → Cl* + SiFCl₃. Si goes to a terminal F that isn't bonded to that Al atom. In r²SCAN+rVV10 this path's own products lie 0.5 eV above the saddle. Its path ends far above the lowest product."}, {"member": "α-AlF₃(01-12) with one added AlF₃ unit", "note": "F* + SiCl₄ → Cl* + SiFCl₃. Si goes to a bridging F of the same Al atom. In r²SCAN+rVV10 another proposed path, which wasn't followed, has a saddle 0.2 eV lower. Its own record lists a doubt.", "r²SCAN+rVV10": 0.59, "HSE06-D3(BJ)": 0.65, "rev-vdW-DF2": 0.69, "RPBE": 1.73, "ωB97M-V": 0.51}], "agreement": {"margin": 0.03, "all methods but RPBE": {"on_each_member's_sign": {"agree": 1, "disagree": 1}, "on_each_pair's_order": {"agree": 1, "disagree": 0}}, "all methods": {"on_each_member's_sign": {"agree": 1, "disagree": 1}, "on_each_pair's_order": {"agree": 1, "disagree": 0}}, "HSE06-D3(BJ) against r²SCAN+rVV10": {"on_each_member's_sign": {"agree": 1, "disagree": 0, "too_close_to_tell": 1}, "on_each_pair's_order": {"agree": 1, "disagree": 0}, "mean_difference": 0.145, "mean_absolute_difference_as_percent_of_the_mean_size": 36.3, "mean_absolute_difference_in_changes_between_members_as_percent_of_their_mean_size": 21.2}, "rev-vdW-DF2 against r²SCAN+rVV10": {"on_each_member's_sign": {"agree": 1, "disagree": 1}, "on_each_pair's_order": {"agree": 1, "disagree": 0}, "mean_difference": 0.205, "mean_absolute_difference_as_percent_of_the_mean_size": 51.3, "mean_absolute_difference_in_changes_between_members_as_percent_of_their_mean_size": 26.3}, "ωB97M-V against r²SCAN+rVV10": {"on_each_member's_sign": {"agree": 2, "disagree": 0}, "on_each_pair's_order": {"agree": 1, "disagree": 0}, "mean_difference": -0.045, "mean_absolute_difference_as_percent_of_the_mean_size": 11.2, "mean_absolute_difference_in_changes_between_members_as_percent_of_their_mean_size": 8.7}, "RPBE against r²SCAN+rVV10": {"on_each_member's_sign": {"agree": 1, "disagree": 1}, "on_each_pair's_order": {"agree": 1, "disagree": 0}, "mean_difference": 1.47, "mean_absolute_difference_as_percent_of_the_mean_size": 367.5, "mean_absolute_difference_in_changes_between_members_as_percent_of_their_mean_size": 82.5}}}, {"quantity": "the adsorption energy, in eV", "methods_and_checks": ["A model of a step in thermal atomic layer etching. Materials and reagents are varied systematically, so this pair needn't be a known or workable etch. A star marks what is bound to the surface. Each gas is the one written molecule, though some would condense or form dimers, as those of Al and Ga do strongly. Plane-wave PAW DFT on slabs in the DFT code, with no zero-point terms. A learned potential proposed the structures, r²SCAN+rVV10 converged them, and any other method is a single point on those. This sort missed our check against the temperatures at which chlorosilanes begin to exchange Cl for F on fluoride powders, which tests only an order. Over 14 cases, the path's highest point over the free reagent in r²SCAN+rVV10 put 16 of 22 like pairs (73%) in the measured order, where the mark was 75% and chance gives 50%. No other reagent or sort of surface was tested. Si(CH₃)₄, which doesn't react, lay above SiCl₄ on 5 of the 5 fluorides that have both values, where the mark was 5 of 6. No single step's measured barrier was found. RPBE has no dispersion term, so can put a state that dispersion binds, as it does a large adsorbed molecule, far too high. The methods' agreement is therefore also counted without it. A search with twice the effort and another seed led DFT to a highest saddle or a product over 0.1 eV lower in 8 of 28 repeated cases (by up to 1.19 eV), and to another sort of outcome in 3. On bare oxides alone, it found a lower one in 4 of 7. "], "members": [{"member": "α-AlF₃(01-12) at its fivefold site", "note": "F* + SiCl₄ → Cl* + SiFCl₃. Once the gas had left, the ligand moved to another atom. Its starting surface may be metastable. Its own record lists a doubt.", "r²SCAN+rVV10": -0.7, "HSE06-D3(BJ)": -0.65, "rev-vdW-DF2": -0.53, "RPBE": 0.39, "ωB97M-V": -0.69}, {"member": "α-AlF₃(01-12) at its sixfold site", "note": "F* + SiCl₄ → Cl* + SiFCl₃. Its own record lists a doubt.", "r²SCAN+rVV10": -0.65, "HSE06-D3(BJ)": -0.61, "rev-vdW-DF2": -0.48, "RPBE": 0.33, "ωB97M-V": -0.63}, {"member": "α-AlF₃(01-12) with one added AlF₃ unit", "note": "No reliable value was found."}], "agreement": {"margin": 0.03, "all methods but RPBE": {"on_each_member's_sign": {"agree": 2, "disagree": 0}, "on_each_pair's_order": {"agree": 1, "disagree": 0}}, "all methods": {"on_each_member's_sign": {"agree": 0, "disagree": 2}, "on_each_pair's_order": {"agree": 0, "disagree": 1}}, "HSE06-D3(BJ) against r²SCAN+rVV10": {"on_each_member's_sign": {"agree": 2, "disagree": 0}, "on_each_pair's_order": {"agree": 1, "disagree": 0}, "mean_difference": 0.045, "mean_absolute_difference_as_percent_of_the_mean_size": 6.7, "mean_absolute_difference_in_changes_between_members_as_percent_of_their_mean_size": 20.0}, "rev-vdW-DF2 against r²SCAN+rVV10": {"on_each_member's_sign": {"agree": 2, "disagree": 0}, "on_each_pair's_order": {"agree": 1, "disagree": 0}, "mean_difference": 0.17, "mean_absolute_difference_as_percent_of_the_mean_size": 25.2, "mean_absolute_difference_in_changes_between_members_as_percent_of_their_mean_size": 0.0}, "ωB97M-V against r²SCAN+rVV10": {"on_each_member's_sign": {"agree": 2, "disagree": 0}, "on_each_pair's_order": {"agree": 1, "disagree": 0}, "mean_difference": 0.015, "mean_absolute_difference_as_percent_of_the_mean_size": 2.2, "mean_absolute_difference_in_changes_between_members_as_percent_of_their_mean_size": 20.0}, "RPBE against r²SCAN+rVV10": {"on_each_member's_sign": {"agree": 0, "disagree": 2}, "on_each_pair's_order": {"agree": 0, "disagree": 1}, "mean_difference": 1.03, "mean_absolute_difference_as_percent_of_the_mean_size": 153.3, "mean_absolute_difference_in_changes_between_members_as_percent_of_their_mean_size": 220.0}}}, {"quantity": "the reaction energy, in eV", "methods_and_checks": ["A model of a step in thermal atomic layer etching. Materials and reagents are varied systematically, so this pair needn't be a known or workable etch. A star marks what is bound to the surface. Each gas is the one written molecule, though some would condense or form dimers, as those of Al and Ga do strongly. Plane-wave PAW DFT on slabs in the DFT code, with no zero-point terms. A learned potential proposed the structures, r²SCAN+rVV10 converged them, and any other method is a single point on those. This sort missed our check against the temperatures at which chlorosilanes begin to exchange Cl for F on fluoride powders, which tests only an order. Over 14 cases, the path's highest point over the free reagent in r²SCAN+rVV10 put 16 of 22 like pairs (73%) in the measured order, where the mark was 75% and chance gives 50%. No other reagent or sort of surface was tested. Si(CH₃)₄, which doesn't react, lay above SiCl₄ on 5 of the 5 fluorides that have both values, where the mark was 5 of 6. No single step's measured barrier was found. RPBE has no dispersion term, so can put a state that dispersion binds, as it does a large adsorbed molecule, far too high. The methods' agreement is therefore also counted without it. A search with twice the effort and another seed led DFT to a highest saddle or a product over 0.1 eV lower in 8 of 28 repeated cases (by up to 1.19 eV), and to another sort of outcome in 3. On bare oxides alone, it found a lower one in 4 of 7. "], "members": [{"member": "α-AlF₃(01-12) at its fivefold site", "note": "F* + SiCl₄ → Cl* + SiFCl₃. Once the gas had left, the ligand moved to another atom. A first search with the ligand held on the reacting atom put it 0.2 eV higher in r²SCAN+rVV10. Its starting surface may be metastable. Its own record lists a doubt.", "r²SCAN+rVV10": -0.2, "HSE06-D3(BJ)": -0.19, "rev-vdW-DF2": -0.14, "RPBE": -0.04, "ωB97M-V": -0.22}, {"member": "α-AlF₃(01-12) at its sixfold site", "note": "F* + SiCl₄ → Cl* + SiFCl₃. The forms with several ligands are from one search alone. The surface after is in the lowest form that was found with the ligand on that atom, and not the path's own. Its own record lists a doubt. ", "r²SCAN+rVV10": 0.34, "rev-vdW-DF2": 0.39, "RPBE": 0.7, "HSE06-D3(BJ)": 0.37, "ωB97M-V": 0.33}, {"member": "α-AlF₃(01-12) with one added AlF₃ unit", "note": "F* + SiCl₄ → Cl* + SiFCl₃. The surface after is in the lowest form that was found with the ligand on that atom, and not the path's own. In that form the metal atom has moved by 3.6 Å, and the value includes that. Its own record lists a doubt.", "r²SCAN+rVV10": -0.08, "rev-vdW-DF2": -0.08, "RPBE": 0.07, "HSE06-D3(BJ)": -0.07, "ωB97M-V": -0.11}], "agreement": {"margin": 0.03, "all methods but RPBE": {"on_each_member's_sign": {"agree": 3, "disagree": 0}, "on_each_pair's_order": {"agree": 3, "disagree": 0}}, "all methods": {"on_each_member's_sign": {"agree": 2, "disagree": 1}, "on_each_pair's_order": {"agree": 3, "disagree": 0}}, "HSE06-D3(BJ) against r²SCAN+rVV10": {"on_each_member's_sign": {"agree": 3, "disagree": 0}, "on_each_pair's_order": {"agree": 3, "disagree": 0}, "mean_difference": 0.0167, "mean_absolute_difference_as_percent_of_the_mean_size": 8.1, "mean_absolute_difference_in_changes_between_members_as_percent_of_their_mean_size": 3.7}, "rev-vdW-DF2 against r²SCAN+rVV10": {"on_each_member's_sign": {"agree": 3, "disagree": 0}, "on_each_pair's_order": {"agree": 3, "disagree": 0}, "mean_difference": 0.0367, "mean_absolute_difference_as_percent_of_the_mean_size": 17.7, "mean_absolute_difference_in_changes_between_members_as_percent_of_their_mean_size": 11.1}, "ωB97M-V against r²SCAN+rVV10": {"on_each_member's_sign": {"agree": 3, "disagree": 0}, "on_each_pair's_order": {"agree": 3, "disagree": 0}, "mean_difference": -0.02, "mean_absolute_difference_as_percent_of_the_mean_size": 9.7, "mean_absolute_difference_in_changes_between_members_as_percent_of_their_mean_size": 3.7}, "RPBE against r²SCAN+rVV10": {"on_each_member's_sign": {"agree": 2, "disagree": 1}, "on_each_pair's_order": {"agree": 3, "disagree": 0}, "mean_difference": 0.223, "mean_absolute_difference_as_percent_of_the_mean_size": 108.1, "mean_absolute_difference_in_changes_between_members_as_percent_of_their_mean_size": 38.9}}}]}